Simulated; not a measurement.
{"formula": "Y2RuIr", "space_group": "Fm-3m", "property": "optical response and colour of a metal", "method": {"name": "r²SCAN", "program": "dft", "known_error": "In our tests on 21 metals, its reflectance near 633 nm missed the measured one by 4 percentage points in the median, but by 19 to 28 in copper, TiN and AuAl₂, and in an earlier test by 38 in VN."}, "notes": ["The spectrum is that of independent particles, without local fields or spin–orbit coupling. The free electrons' damping isn't calculated, but taken as 0.1 eV. The transitions between bands are smeared by 0.1 eV, and their lifetimes, which would smooth peaks and dips, are left out.", "A reflectance is a flat surface's at normal incidence, and the colour is that of its mirror reflection in daylight. They and ε are means over polarisations. The film is free-standing and has that mean ε, and the sunlight is AM1.5G. The sphere is far smaller than the wavelength, and a value for a range is a mean over photon energy. The dip is the lowest clear local minimum from 390 to 750 nm, and its place is only rough.", "The lowest plasmon is taken as the first energy at which ε₁ rises through zero with an ε₂ under 2, or under 5 if that zero is sharp. The strongest peak of energy loss can lie far higher. Over 8 eV ε₁ often grazes zero, so the plasmon can be many eV wide, and another zero could have counted. Its energy hasn't been tested against measurement."], "structure": {"cell": {"a": 6.803}, "sites": [["Y", "8c", 0.25, 0.25, 0.25], ["Ru", "4a", 0, 0, 0], ["Ir", "4b", 0.5, 0.5, 0.5]], "relaxed_in": "r²SCAN", "starting_structure": "a calculated one from the Materials Project"}, "values": {"unscreened_plasma_energy_of_free_electrons_eV": 6.46, "lowest_plasmon_eV": 11.02, "interband_onset_eV": null, "reflectance_percent": {"450 nm": 33, "550 nm": 38, "633 nm": 57, "650 nm": 60}, "permittivity_at_633_nm": {"ε1": -5.6, "ε2": 8.5}, "dip_in_reflectance": {"wavelength_nm": 430, "reflectance_percent": 33}, "interband_ε2": {"0.5 eV": 28, "0.75 eV": 16, "1 eV": 24, "1.25 eV": 23, "1.5 eV": 16, "2 eV": 7.6, "3 eV": 8.3, "5 eV": 10}, "plasmonic_quality_−ε1/ε2_at_633_nm": 0.66, "colour_CIELAB": {"L*": 71, "a*": 8, "b*": 10, "C*": 13}, "sunlight_absorbed_by_an_opaque_piece_percent": 39, "daylight_through_a_10_nm_film_percent": 45, "absorption_of_a_small_sphere_in_water_um2_per_um3": {"400 to 700 nm": 23, "700 to 1350 nm": 5.6}, "mean_interband_ε2_from_800_to_2500_nm": 21}, "ground_state": {"method": "r²SCAN", "program": "dft", "energy_above_hull_meV_per_atom": 31, "magnetic_order": "none"}, "notes_on_the_results": {"notes": ["The mean ε₁ first rises through zero at 2.22 eV, but with an ε₂ of 8.0 that is too damped to count as a plasmon. The lowest zero that is sharp, or has little loss, is the plasmon at 11.02 eV.", "Up to 8 eV, the mean ε₂ of the transitions between bands has local peaks of 25 at 1.1 eV, 15 at 4.5 eV and 8.9 at 6.8 eV. It is already over 1 at 0.3 eV, the lowest energy that is looked at, so no onset is given. A clear window, in which it stays under 1 just above the plasmon, is looked for only where the plasmon lies under 5 eV.", "Between 0.5 and 5 eV, a small sphere of it in water absorbs with its most prominent peak at 2.10 eV, where its cross-section for each volume is 29 μm² per μm³ and ε is −2.5 + 7.6i. By 5 eV that cross-section has risen further, to 51. The sphere's plasmon needs ε₁ near −3.5 and a small ε₂."]}, "run_times": {"this_property": ["r²SCAN single point with independent-particle optics (4 atoms, 9×9×9 k-mesh, 72 bands, k·p interpolation between the k-points): 33 s on 4 vCPUs (AMD EPYC)."]}}